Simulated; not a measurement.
{"formula": "Mg6NiO8", "space_group": "Fm-3m", "property": "vacancy", "of": {"defect": "Ni vacancy", "charge": 0}, "method": {"name": "r²SCAN+U (U = 2.4 eV on Ni) supercell, relaxed in a fixed cell", "program": "dft", "known_error": ""}, "notes": ["It is in a supercell of 90 atoms that repeats every 10.2 Å.", "With a U, the energy of elemental Ni has a shift that is fitted to measured formation enthalpies.", "In the compound the chemical potential of Ni is at most its element's, and wherever it is lower, the vacancy costs less by as much.", "Only the neutral defect was calculated, though in a crystal with a gap a charged one may cost less.", "The remaining notes are on the crystal's structure and ground state.", "In a compound of low-spin Fe, Co or Ni without moments, the gap in r²SCAN+U can be too wide as well as too narrow."], "structure": {"cell": {"a": 8.327}, "sites": [["Mg", "24d", 0, 0.25, 0.25], ["Ni", "4a", 0, 0, 0], ["O", "8c", 0.25, 0.25, 0.25], ["O", "24e", 0.2275, 0, 0]], "relaxed_in": "r²SCAN+U (U = 2.4 eV on Ni)", "starting_structure": "a calculated one from the Alexandria database"}, "values": {"formation_energy_with_its_atom_put_in_its_element_eV": 7.38, "element_as": "Ni's fitted energy", "change_of_net_moment_muB": 4.0}, "ground_state": {"method": "r²SCAN+U", "program": "dft", "energy_above_hull_meV_per_atom": 0, "magnetic_order": "none"}, "notes_on_the_results": {"notes": ["Relaxing moves the nearest atoms: 6 O by 0.18 Å outwards.", "The crystal's gap in r²SCAN+U is 2.06 eV, and the vacancy leaves 1.0 electrons in it, about 0.7 eV above the valence band, and 4.0 empty states in it, about 1.1 eV above the valence band.", "If Ni's charge in the crystal is +4, as was assumed, its vacancy leaves four holes. A U can hold them on single atoms, so relaxations were started with them on chosen atoms, and with none chosen. In the lowest, no single atom with a U takes up much of them. Of the two starts, one ended in that state. The start with none chosen, which was run without spin, ended with them on no single atom with a U, 1.92 eV higher. No start put a lone hole on a single anion. Other placements may be lower.", "A learned potential (PET-OMat) gave DFT its first guess, and found no other low minimum by pushing the atoms around this vacancy. Two further starting structures for DFT had a new bond between two of the vacancy's anions. Those gave no clearly lower form. Also relaxed: the same site from a starting structure with bonded anions, 0.90 eV higher (its largest move is O's 0.58 Å, its shortest new contact is O–O at 1.53 Å and its highest filled level lies about 1.0 eV above the valence band)."]}, "run_times": {"this_property": ["The learned potential PET-OMat, relaxations of a supercell with a vacancy (89 atoms, 1 defect position): 25 s on 16 vCPUs (Intel Xeon).", "r²SCAN+U relaxation in a fixed cell, 10 runs (8 k-points): from 15 s (89 atoms, 4 steps) to 4.9 min (89 atoms, spin-polarised, 7 steps) on 16 vCPUs, summing to 17 min.", "r²SCAN+U single point, 2 runs (15 atoms): 11 s (48 k-points) and 20 s (162 k-points) on 4 vCPUs (Intel Xeon).", "r²SCAN+U single point (89 atoms, 3×3×3 k-mesh, spin-polarised): 2.5 min on 16 vCPUs (Intel Xeon).", "Together these used 5.3 vCPU-hours.", "Its runs, timed or not, include those on the perfect crystal, but not any shared ones behind its element's energy."]}}